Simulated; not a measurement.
{"reaction": "TaMe5 + H2O → TaMe4(OH) + CH4", "what": "Exchange of Me in pentamethyltantalum with H2O, in the gas", "ligands": {"Me": "methyl", "OH": "hydroxo"}, "about": "Each species is calculated as one uncharged molecule in vacuum, in its lowest form found, whatever its form in a real solid, liquid or vapour. Molecules are chosen to fill series, and some have never been made.", "series": ["Exchange of X in TaX5 with H2O, in the gas", "Exchange of Me in TaMe5 with a co-reactant, in the gas"], "method": {"program": "The DFT code, in Gaussian basis sets, with all electrons and scalar relativity (X2C).", "structures": "Shapes, conformers and spins were searched with the learned potential OrbMol-v2. The lowest few of each spin were then relaxed in PBE0-D3(BJ), which also gave the harmonic vibrations. That used x2c-TZVPPall on C and H, and the energies' basis on other atoms.", "energies": "Single points on those structures, each with a search for lower electronic states, in x2c-TZVPPall (quadruple zeta from K on) with added diffuse functions, and with no counterpoise correction. Open shells are unrestricted, and so is a singlet where that lowers it. Each species has the spin that is lowest in ωB97M-V, which is the main method. ωB97M(2) is a double hybrid.", "CCSD(T)": "On restricted Hartree–Fock orbitals, in x2c-TZVPPall, plus MP2's change on going to x2c-QZVPPall with added diffuse functions. Hf to Hg instead have cc-pwCVTZ-PP and cc-pwCVQZ-PP, with core potentials. The valence is correlated, with any shells just under it, and the rest is frozen. It isn't extrapolated to a complete basis.", "thermal_terms": "An ideal gas at 1 bar, of rigid rotors with PBE0-D3(BJ)'s unscaled harmonic vibrations. The entropy of modes under about 100 cm⁻¹ is damped by Grimme's formula. Only one conformer counts, so entropies and free energies of floppy molecules are rough. All the methods share these terms, and the spin–orbit shift.", "charges_and_bond_orders": "Intrinsic charges and spin populations come from the DFT code's own form of intrinsic atomic orbitals, and bond orders are Wiberg–Mayer indices in similar orbitals.", "spin_orbit_coupling": "Its shift is that of self-consistent two-component PBE0, in a triple-zeta basis with spin–orbit core potentials on heavy atoms. A light degenerate radical has its first-order lowering instead, and a free F, Cl or Br atom has its hydride's shift plus that lowering (an atom's from the DFT code's built-in PBE atom)."}, "check_against_measurements": "This reaction counts as unchecked, as the check had too few cases like it. On 30 measured exchange enthalpies (nearly all the mean, per ligand, of replacing all of a centre's halides, methyls or hydrides with HF or water), ωB97M-V is off by a mean of 5 kJ/mol (11%), and passes the marks that were set beforehand.", "check_of_the_search": "Of 139 random reactions that were searched again, with 2.5 times the effort and other random starts, 0 of 263 species and 2 of 32 saddles came out over 4 kJ/mol lower. The largest fall in a barrier was 41 kJ/mol (13%). The reaction enthalpies moved by a mean of 0.1 kJ/mol (0.04%). That leaves out 1 whose repeat hadn't ended.", "products_less_reactants": {"enthalpy_at_298_K_kJ_per_mol": {"ωB97M-V": -171.0, "PBE0-D3(BJ)": -165.1, "r²SCAN-D4": -176.5, "ωB97M(2)": -174.4, "CCSD(T)": -175.5}, "agreement": "The 5 values agree on its sign. They span 11 kJ/mol, or 7% of ωB97M-V's.", "its_parts_kJ_per_mol": {"ωB97M-V electronic energy": -174.9, "spin–orbit shift": 0.7, "PBE0-D3(BJ) zero-point energy": 4.4, "heating to 298 K": -1.2}, "PBE0-D3(BJ)_entropy_at_298_K_J_per_mol_K": -3, "ωB97M-V_Gibbs_energy_at_1_bar_kJ_per_mol": {"298 K": -170, "500 K": -168, "700 K": -166}, "D3(BJ)_dispersion's_part_of_PBE0's_value_kJ_per_mol": 4.2}, "barrier": {"path": "One step, in the reactant's spin, in which one molecule of the co-reactant binds to the centre, and passes a hydrogen to the leaving ligand's donor atom. No other mechanism was searched, and one may be faster. Any complex of the two reactants isn't calculated here. Where a Lewis acid meets a base such as NH3 or H2O, the barrier from their complex can be higher by 100 kJ/mol or more.", "search": "It's the lowest found in 16 tries with the learned potential OrbMol-v2, refined in PBE0-D3(BJ). Only the potential's own saddle, which lies close by, was followed downhill to both sides.", "check_against_measurements": "This kind of step is unchecked, as the check had no such case. A check on 9 measured activation energies (of β-hydride elimination from alkyls of B, Al and Ga, and of the decay of SiH4, Si2H6 and GeH4) missed its marks, as only 5 gave a saddle in PBE0. With ωB97M-V added for such saddles, 9 of the same cases give one, and ωB97M-V is off by a mean of 10 kJ/mol (6.3%), and most on Si2H6, whose saddle lies under its products. Its changes between like molecules are 83% off, and too few are clear for a verdict.", "from_the_separate_reactants_to_the_saddle_without_tunnelling": {"enthalpy_at_298_K_kJ_per_mol": {"ωB97M-V": 6.9, "PBE0-D3(BJ)": 5.5, "r²SCAN-D4": -2.6, "ωB97M(2)": 6.2, "CCSD(T)": 8.1}, "agreement": "The 5 values leave its sign open, as at least one is within 4 kJ/mol of zero. They span 11 kJ/mol, or 155% of ωB97M-V's.", "its_parts_kJ_per_mol": {"ωB97M-V electronic energy": 9.5, "spin–orbit shift": 0.8, "PBE0-D3(BJ) zero-point energy": 4.8, "heating to 298 K": -8.2}, "PBE0-D3(BJ)_entropy_at_298_K_J_per_mol_K": -171, "ωB97M-V_Gibbs_energy_at_1_bar_kJ_per_mol": {"298 K": 58, "500 K": 91, "700 K": 123}, "D3(BJ)_dispersion's_part_of_PBE0's_value_kJ_per_mol": -10.5}, "saddle_in_PBE0-D3(BJ)": {"imaginary_wavenumber_cm⁻¹": 1077, "breaking": [{"bond": "O–H", "length_Å": 1.174, "order": 0.44}, {"bond": "Ta–C", "length_Å": 2.431, "order": 0.43}], "forming": [{"bond": "C–H", "length_Å": 1.436, "order": 0.36}, {"bond": "Ta–O", "length_Å": 2.175, "order": 0.47}], "moving_hydrogen's_intrinsic_charge_e": 0.32, "centre's_intrinsic_charge_e": 1.62, "atoms_Å": "Ta 0.000 0.000 0.000; C 0.307 1.177 1.826; H 0.151 2.253 1.706; H 1.300 1.032 2.258; H -0.417 0.810 2.565; C -1.709 -1.254 -0.319; H -1.419 -2.299 -0.465; H -2.257 -0.908 -1.201; H -2.397 -1.204 0.532; C 0.863 2.061 -0.956; H 0.993 2.008 -2.037; H 0.681 3.110 -0.688; H 1.817 1.819 -0.479; C 1.385 -0.697 -1.493; H 2.431 -0.419 -1.341; H 1.323 -1.790 -1.505; H 1.083 -0.333 -2.482; C 0.836 -1.485 1.328; H 0.293 -1.561 2.274; H 0.815 -2.466 0.843; H 1.879 -1.250 1.563; O -1.562 1.490 -0.267; H -0.515 1.920 -0.580; H -1.869 1.940 0.522"}}, "rates": {"method": "Transition-state theory for this one path, with no tunnelling or recrossing, for a free precursor molecule in 100 Pa of the co-reactant. It's capped where the step or its reverse would outrun the collisions of hard spheres 5 Å across. Where the two bind by over about 90 kJ/mol, most of the precursor can be held as their complex, and reacts more slowly than this. It's the forward rate alone, in the high-pressure limit, so a small molecule at a reactor's pressure can be far slower, and a surface far faster. The rates aren't checked against measurements, and an error of 10 kJ/mol changes one 8-fold at 300 °C. The methods share their entropies, whose error can be tenfold too, and isn't in the spread.", "200 °C": {"log10_of_the_rate_per_s": {"ωB97M-V": 0.4, "PBE0-D3(BJ)": 0.6, "r²SCAN-D4": 1.5, "ωB97M(2)": 0.5, "CCSD(T)": 0.3}, "spread_across_methods_in_powers_of_ten": 1.2, "in_ωB97M-V": {"set_by": "the saddle", "ΔH_kJ_per_mol": 6, "log10_of_the_prefactor_of_exp(−ΔH/RT)_per_s": 1.1}}, "300 °C": {"log10_of_the_rate_per_s": {"ωB97M-V": 0.7, "PBE0-D3(BJ)": 0.8, "r²SCAN-D4": 1.6, "ωB97M(2)": 0.8, "CCSD(T)": 0.6}, "spread_across_methods_in_powers_of_ten": 1.0, "in_ωB97M-V": {"set_by": "the saddle", "ΔH_kJ_per_mol": 7, "log10_of_the_prefactor_of_exp(−ΔH/RT)_per_s": 1.3}}, "400 °C": {"log10_of_the_rate_per_s": {"ωB97M-V": 0.9, "PBE0-D3(BJ)": 1.0, "r²SCAN-D4": 1.6, "ωB97M(2)": 1.0, "CCSD(T)": 0.8}, "spread_across_methods_in_powers_of_ten": 0.8, "in_ωB97M-V": {"set_by": "the saddle", "ΔH_kJ_per_mol": 7, "log10_of_the_prefactor_of_exp(−ΔH/RT)_per_s": 1.5}}}, "species": [{"species": "TaMe5", "name": "pentamethyltantalum", "formula": "C5H15Ta", "spin": "singlet", "starts_relaxed": {"by the learned potential": 16, "by DFT, until clearly higher": 1}, "in_PBE0-D3(BJ)": {"bonds_to_the_centre": [{"ligand": "Me", "count": 4, "distances_Å": {"Ta–C": 2.163}, "bond_order": 0.89, "relaxed_force_constant_N_per_m": 194, "ligand's_intrinsic_charge_e": -0.31}, {"ligand": "Me", "count": 1, "distances_Å": {"Ta–C": 2.135}, "bond_order": 0.91, "relaxed_force_constant_N_per_m": 228, "ligand's_intrinsic_charge_e": -0.34}], "angles_degrees": {"C–Ta–C": [82, 112, 113, 135, 136]}, "centre's_charge_e": {"intrinsic": 1.59, "Bader": 2.37}, "dipole_moment_D": 1.35, "highest_filled_level_eV": -7.15, "orbital_gap_eV": 5.72, "zero_point_energy_kJ_per_mol": 458.5, "entropy_at_298_K_J_per_mol_K": 457, "strongest_harmonic_infrared_bands_[cm⁻¹,km/mol]": [[496, 53], [516, 70], [575, 49], [1196, 78], [3090, 66]], "atoms_Å": "Ta 0.000 0.000 0.000; C 0.094 1.225 1.780; H -0.417 2.179 1.612; H 1.106 1.441 2.131; H -0.431 0.700 2.588; C -2.003 -0.546 -0.497; H -2.026 -1.443 -1.128; H -2.515 0.255 -1.043; H -2.591 -0.761 0.404; C 0.614 1.854 -0.932; H 0.626 1.748 -2.022; H -0.120 2.629 -0.676; H 1.596 2.213 -0.616; C 1.444 -0.814 -1.390; H 2.468 -0.464 -1.238; H 1.450 -1.908 -1.347; H 1.140 -0.518 -2.402; C 0.923 -1.444 1.320; H 0.408 -1.470 2.285; H 0.825 -2.434 0.858; H 1.986 -1.274 1.509"}}, {"species": "H2O", "name": "water", "formula": "H2O", "smiles": "O", "spin": "singlet"}, {"species": "TaMe4(OH)", "name": "hydroxotetramethyltantalum", "formula": "C4H13OTa", "spin": "singlet", "starts_relaxed": {"by the learned potential": 24, "by DFT, until clearly higher": 2}, "in_PBE0-D3(BJ)": {"bonds_to_the_centre": [{"ligand": "Me", "count": 1, "distances_Å": {"Ta–C": 2.132}, "bond_order": 0.92, "relaxed_force_constant_N_per_m": 231, "ligand's_intrinsic_charge_e": -0.32}, {"ligand": "Me", "count": 2, "distances_Å": {"Ta–C": 2.163}, "bond_order": 0.92, "relaxed_force_constant_N_per_m": 182, "ligand's_intrinsic_charge_e": -0.3}, {"ligand": "Me", "count": 1, "distances_Å": {"Ta–C": 2.187}, "bond_order": 0.77, "relaxed_force_constant_N_per_m": 185, "ligand's_intrinsic_charge_e": -0.4}, {"ligand": "OH", "count": 1, "distances_Å": {"Ta–O": 1.892}, "bond_order": 1.06, "relaxed_force_constant_N_per_m": 384, "ligand's_intrinsic_charge_e": -0.32}], "angles_degrees": {"C–Ta–C": [81, 82, 98, 117, 125], "C–Ta–O": [87, 88, 106, 156]}, "centre's_charge_e": {"intrinsic": 1.64, "Bader": 2.5}, "dipole_moment_D": 1.28, "highest_filled_level_eV": -7.22, "orbital_gap_eV": 6.32, "zero_point_energy_kJ_per_mol": 402.1, "entropy_at_298_K_J_per_mol_K": 456, "strongest_harmonic_infrared_bands_[cm⁻¹,km/mol]": [[442, 65], [502, 48], [586, 126], [727, 74], [3943, 124]], "atoms_Å": "Ta 0.000 0.000 0.000; C -2.127 0.016 -0.141; H -2.517 0.987 0.187; H -2.428 -0.125 -1.186; H -2.600 -0.764 0.462; C 0.915 1.430 1.341; H 2.001 1.416 1.194; H 0.713 1.164 2.383; H 0.576 2.451 1.160; C 0.431 1.593 -1.435; H 1.488 1.837 -1.566; H -0.077 2.513 -1.121; H 0.036 1.318 -2.421; C 1.069 -1.178 -1.461; H 0.742 -0.958 -2.480; H 2.140 -0.956 -1.408; H 0.934 -2.245 -1.265; O 0.420 -1.325 1.284; H 1.124 -1.735 1.782"}}, {"species": "CH4", "name": "methane", "formula": "CH4", "smiles": "C", "spin": "singlet"}], "run_times": ["search over shapes, conformers and spins, with the learned potential OrbMol-v2, 4 runs (3 to 21 atoms): 13 to 87 s each on 4 vCPUs (AMD EPYC).", "PBE0-D3(BJ) relaxations and vibrations, in the DFT code, 2 runs (19 to 21 atoms): 262 to 283 s each on 8 vCPUs (AMD EPYC).", "single points in four functionals, with PBE0's charges and bond orders, in the DFT code, 3 runs (19 to 24 atoms): 155 to 226 s each on 8 vCPUs (AMD EPYC).", "PBE0-D3(BJ) relaxations and vibrations, in the DFT code, 2 runs (3 to 5 atoms): 7 s each on 4 vCPUs (AMD EPYC).", "single points in four functionals, with PBE0's charges and bond orders, in the DFT code, 2 runs (3 to 5 atoms): 13 to 14 s each on 4 vCPUs (AMD EPYC).", "PBE0 single points without and with spin–orbit coupling, in the DFT code, 3 runs (19 to 24 atoms): 15 to 22 s each on 8 vCPUs (AMD EPYC).", "CCSD(T) in a triple-zeta basis, and MP2 in a quadruple-zeta one, in the DFT code, 2 runs (21 to 24 atoms): 242 to 498 s each on 32 vCPUs (AMD EPYC).", "PBE0 single points without and with spin–orbit coupling, in the DFT code, 2 runs (3 to 5 atoms): 3 s each on 4 vCPUs (AMD EPYC).", "CCSD(T) in a triple-zeta basis, and MP2 in a quadruple-zeta one, in the DFT code, 2 runs (3 to 5 atoms): 3 to 5 s each on 4 vCPUs (AMD EPYC).", "CCSD(T) in a triple-zeta basis, and MP2 in a quadruple-zeta one, in the DFT code (19 atoms): 390 s on 16 vCPUs (AMD EPYC).", "search for the saddle point, with the learned potential OrbMol-v2 (24 atoms): 374 s on 4 vCPUs (AMD EPYC).", "PBE0-D3(BJ) saddle search and vibrations, in the DFT code (24 atoms): 254 s on 8 vCPUs (AMD EPYC)."]}